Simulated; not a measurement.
{"formula": "CaPdZn2Ge", "space_group": "Imm2", "property": "plasma frequency and Fermi velocity", "method": {"name": "r²SCAN", "program": "The DFT code and BoltzTraP2 26.3.1", "known_error": "In our tests on 28 metals, its plasma frequencies missed the measured ones by 13% in the median and were mostly too high, most of all in the magnets Fe and FeSn, at 1.7 and 2.6 times the measured."}, "notes": ["BoltzTraP2 interpolated the bands from 363 irreducible k-points. The sums over the Fermi surface are at 300 K, without spin–orbit coupling. The plasma frequency is Drude's, unscreened. All electrons are taken to have one mean free path λ, which isn't calculated. Correlations that make electrons heavier are left out."], "values": {"plasma_frequency_eV": 5.48, "rms_fermi_velocity_1e5_m_per_s": 6.75, "resistivity_times_mean_free_path_1e-16_ohm_m2": 11.7, "lowest_plasma_frequency_eV": 5.03, "highest_plasma_frequency_eV": 5.83, "resistivity_times_mean_free_path_along_best_axis_1e-16_ohm_m2": 10.9, "resistivity_times_mean_free_path_along_worst_axis_1e-16_ohm_m2": 12.3}, "structure": {"cell": {"a": 4.164, "b": 4.239, "c": 10.512}, "sites": [["Ca", "2a", 0, 0, 0], ["Pd", "2b", 0, 0.5, 0.2589], ["Zn", "2a", 0, 0, 0.62], ["Zn", "2b", 0, 0.5, 0.7504], ["Ge", "2a", 0, 0, 0.3851]], "relaxed_in": "r²SCAN", "starting_structure": "a calculated one from the Alexandria database"}, "ground_state": {"method": "r²SCAN", "program": "dft", "energy_above_hull_meV_per_atom": 115, "magnetic_order": "none"}, "notes_on_the_results": {"notes": ["The plasma frequency is 5.83 eV along c, 5.55 along b and 5.03 along a, with a root mean square of 5.48. On their own k-mesh, these sums have 0.47 states per eV and atom at the Fermi level.", "The resistivity times λ is 10.9 × 10⁻¹⁶ Ω m² along b, 12.0 along c and 12.3 along a, with a harmonic mean of 11.7."]}, "run_times": {"this_property": ["r²SCAN single point with band energies, 3 runs (5 atoms, 480 k-points): from 37 s (bands at 363 k-points) to 46 s (bands at 320 k-points) on 4 vCPUs (Intel Xeon), summing to 2.1 min.", "BoltzTraP2, band interpolation and Boltzmann transport, 2 runs (5 atoms, 4 bands): 8 s (152 irreducible k-points) and 9 s (363 irreducible k-points) on 4 vCPUs (AMD EPYC).", "Together these used 9.4 vCPU-minutes."]}}